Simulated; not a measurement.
{"formula": "HfZrBi", "space_group": "P4/nmm", "property": "optical response and colour of a metal", "method": {"name": "r²SCAN", "program": "dft", "known_error": "In our tests on 21 metals, its reflectance near 633 nm missed the measured one by 4 percentage points in the median, but by 19 to 28 in copper, TiN and AuAl₂, and in an earlier test by 38 in VN."}, "notes": ["The spectrum is that of independent particles, without local fields or spin–orbit coupling. The free electrons' damping isn't calculated, but taken as 0.1 eV. The transitions between bands are smeared by 0.1 eV, and their lifetimes, which would smooth peaks and dips, are left out.", "A reflectance is a flat surface's at normal incidence, and the colour is that of its mirror reflection in daylight. They and ε are means over polarisations. The film is free-standing and has that mean ε, and the sunlight is AM1.5G. The sphere is far smaller than the wavelength, and a value for a range is a mean over photon energy.", "The lowest plasmon is taken as the first energy at which ε₁ rises through zero with an ε₂ under 2, or under 5 if that zero is sharp. The strongest peak of energy loss can lie far higher. Over 8 eV ε₁ often grazes zero, so the plasmon can be many eV wide, and another zero could have counted. Its energy hasn't been tested against measurement."], "values": {"unscreened_plasma_energy_of_free_electrons_eV": 3.96, "least_unscreened_plasma_energy_over_polarisations_eV": 2.4, "polarisation_of_plasmon_and_onset": "across c", "lowest_plasmon_eV": 17.18, "interband_onset_eV": null, "reflectance_percent": {"450 nm": 49, "550 nm": 49, "633 nm": 51, "650 nm": 51}, "permittivity_at_633_nm": {"ε1": 4.2, "ε2": 21}, "interband_ε2": {"0.5 eV": 46, "0.75 eV": 29, "1 eV": 27, "1.25 eV": 20, "1.5 eV": 18, "2 eV": 20, "3 eV": 13, "5 eV": 11}, "colour_CIELAB": {"L*": 76, "a*": 0, "b*": 1, "C*": 1}, "sunlight_absorbed_by_an_opaque_piece_percent": 46, "daylight_through_a_10_nm_film_percent": 24, "width_of_hyperbolic_range_eV": 0.0, "absorption_of_a_small_sphere_in_water_um2_per_um3": {"400 to 700 nm": 15, "700 to 1350 nm": 6.2}, "mean_interband_ε2_from_800_to_2500_nm": 26}, "structure": {"origin_choice": 2, "cell": {"a": 4.131, "c": 8.252}, "sites": [["Hf", "2a", 0.75, 0.25, 0], ["Zr", "2c", 0.25, 0.25, 0.3659], ["Bi", "2c", 0.25, 0.25, 0.7291]], "relaxed_in": "r²SCAN", "starting_structure": "a calculated one from the Alexandria database"}, "ground_state": {"method": "r²SCAN", "program": "dft", "energy_above_hull_meV_per_atom": 46, "magnetic_order": "none"}, "notes_on_the_results": {"notes": ["The free electrons' plasma energy is 3.96 eV (4.5 across c and 2.4 along c). The plasmon is given for light polarised across c, where the crystal conducts best. That polarisation's ε₁ first rises through zero at 1.31 eV, but with an ε₂ of 16 that is too damped to count as a plasmon. The lowest zero that is sharp, or has little loss, is the plasmon at 17.18 eV.", "For light polarised across c, the ε₂ of the transitions between bands is already over 1 at 0.3 eV, the lowest energy that is looked at, so no onset is given. A clear window, in which it stays under 1 just above the plasmon, is looked for only where the plasmon lies under 5 eV.", "The absorption of a small sphere of it in water has no strong, clear peak between 0.5 and 5 eV, but rises to 43 μm² per μm³ by 5 eV. The sphere's plasmon needs ε₁ near −3.5 and a small ε₂.", "From 4.77 eV to 6.25 eV, ε₁ is negative for one polarisation and positive for another, and that is the widest of several such stretches. But to count as hyperbolic it has to be larger in size than ε₂ in both, and no such range is 0.05 eV wide. Within that stretch it comes nearest at 5.71 eV, where ε is −3.1 + 11i across c and 3.2 + 12i along c.", "The remaining notes are on the crystal's structure and ground state.", "The crystal's relaxation began in space group Pmmn with 6 atoms in the primitive cell, and ended within 0.03 Å of the higher symmetry of space group P4/nmm."]}, "run_times": {"this_property": ["r²SCAN single point with independent-particle optics (6 atoms, 448 k-points, 224-point k-mesh for the optics, 115 bands, k·p interpolation between the k-points): 1.9 min on 4 vCPUs (Intel Xeon)."]}}